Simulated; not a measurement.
{"property": "binding of a point defect to a dislocation", "host": "AlAs", "host_structure": "zinc-blende", "dislocation": "90° Shockley partial", "burgers_vector": "1/6⟨112⟩, 2.32 Å long", "line": "⟨110⟩", "glide_plane": "{111}", "core": "As core", "form": "glide set, with the double-period reconstruction", "defect": "P in place of Al", "series": ["Substitutes for Al, and its vacancy, at the 90° Shockley partial (As core; double period) in AlAs, by defect", "P in place of Al at the dislocations of AlAs, by dislocation"], "definition": "The defect's energy in the perfect crystal less that at its best place found at the core, each over the same cell without it, so that a positive value means attraction. The defect is defined by the atoms added and removed, and may take any shape. The main value has the Fermi level at the middle of each method's own gap, and on each side the charge that HSE06 makes stable there, among those found. The cores' own bands keep their filling. The guest has left its site and is bonded to Al, as when it changes places with a neighbour, both at the core and in the perfect crystal. No start had the guest and that neighbour far apart, which may be lower still.", "cell": "A periodic cell of 576 atoms, 16.1 Å long along the line, has two straight dislocations of opposite sign, joined by a ribbon of intrinsic stacking fault. Each lies 20 Å from the nearest other, and the cell was strained to cancel its mean stress, except along the line. The two cores are chemically unlike, and can carry opposite charges, which shifts each one's electrostatic potential. One dislocation takes the defect.", "method": "Plane-wave PAW DFT in our DFT code, at 0 K, with no vibrations or spin–orbit coupling. Every run has a cutoff of 330 eV (the middle of its fade, and below the program's default for many elements), with our DFT code's larger frozen core for As, and Gaussian smearing of 0.01 eV. r²SCAN relaxed the structures, at its own lattice. The values in HSE06 and a dielectric-dependent r²SCAN hybrid (12.1% exact exchange, which is 1/ε∞ in r²SCAN) are single points on those. Each supercell's energy follows our DFT code's search for lower electronic states, magnetic ones included. The reference is a perfect supercell of 576 atoms with the same length along the line. Forces are under 0.02 eV/Å, at the k-point (¼, ¼, ¼). Charged cells have Kumagai and Oba's correction, with r²SCAN's static permittivity (a mean of 10.3), and the two cells are aligned by the potential at the atoms farthest from the cores. A charge counts only where our own test finds its carriers bound to the defect, and not spread through the cell or along a core. A carrier that only a hybrid's own relaxation would trap is missed.", "search": "At the core the learned potential PET-MAD made 65 relaxations, from unlike sites and from random leaps. At each charge of the main search another learned potential relaxed 45 starts. DFT relaxed 65 structures: the lowest of those and some sites picked for their strain or bonding, and at other charges its own lowest and some with a bond opened, and some for their likeness to the crystal's best, and some in or beside the form in which the clean core traps a pair of carriers, and some in which the guest had changed places with a neighbour, on selected bonds only. The perfect crystal was searched likewise, with 18 in DFT, some from such a change of places.", "known_errors": "This kind of calculation missed its small check against measurements. In Si, r²SCAN binds neutral O 44% and neutral B 90% more strongly than measured, and neutral Au 53% more weakly, though measurements average over sites. A weaker check of sites, mostly against images of nitride alloys, passed with 9 of 10: in eight cases in GaN, AlN and diamond (four from one experiment) r²SCAN puts the solute on the observed side of the core, as its size alone would, and in GaN it picks the dislocation that gathers more Al, but not the one that gathers more Mg. Binding energies in other hosts, and the charge levels, are unchecked. In 15 repeats, a cell with 1.8 times the atoms changed r²SCAN's binding by 0.025 eV (3%) on average, and by up to 0.08 eV (20%) for a charged dopant in GaAs. In 5, a longer line changed it by 0.016 eV (1%) on average. In 29 random cases, two searches from different seeds, one twice as wide and neither with exchanges of atoms, gave main values within 0.05 eV in 25. For a vacancy and an interstitial in SiC they differed by 0.6 and 0.7 eV (19 and 66%). In 6 cases the energy at some charge differed by over 0.1 eV, so the other charges and the levels are less sure. On 67 bindings in 14 semiconductors, r²SCAN in VASP differed by 0.024 eV (2%) on average, and at most by 0.18 eV (43%), for Cu in InP. That leaves out five in which VASP ended in another spin state, and those in which it gave no value. In 58 tests of r²SCAN, PBEsol and RPBE on small cells, these settings gave forces within 0.5% of those at 600 eV with the default cores.", "doubts": ["A charged defect's binding here includes the electrostatic potential of a charged line, which depends on the distance to the other core, and in a real crystal on its screening.", "Some of these results are doubtful; see the notes after them."], "charge": {"at_the_core": -2, "in_the_perfect_crystal": 1}, "binding_energy_eV": {"r²SCAN": 1.63, "HSE06": 1.33, "dielectric-dependent r²SCAN hybrid": 1.55}, "agreement": "All find attraction. They span 0.30 eV, or 20% of their mean size.", "by_charge": {"+2": {"r²SCAN at the core": "changes the other dislocation's bonds, probably by passing carriers to it", "r²SCAN in the perfect crystal": "1 As + 3 Al at 2.39–2.46 Å, 0.0 μB"}, "+1": {"r²SCAN at the core": "changes the other dislocation's bonds, probably by passing carriers to it", "r²SCAN in the perfect crystal": "3 Al + 1 As at 2.41–2.49 Å, 1.0 μB"}, "0": {"r²SCAN at the core": "4 As at 2.34–2.71 Å, 0.0 μB", "r²SCAN in the perfect crystal": "3 Al + 1 As at 2.36–2.58 Å, 0.0 μB", "binding_eV": {"r²SCAN": 0.57, "HSE06": 0.62}}, "−1": {"r²SCAN at the core": "4 As at 2.35–2.72 Å, 1.0 μB, and metastable, as freeing carriers to a band gains 0.14 eV", "r²SCAN in the perfect crystal": "3 As at 2.43–2.44 Å, 1.0 μB, and metastable, as freeing carriers to a band gains 0.55 eV"}, "−2": {"r²SCAN at the core": "3 Al + 1 As at 2.35–2.47 Å, 0.0 μB", "r²SCAN in the perfect crystal": "3 As at 2.48–2.51 Å, 0.0 μB, and metastable, as freeing carriers to a band gains 0.85 eV"}, "−3": {"r²SCAN at the core": "3 Al + 1 As at 2.34–2.39 Å, 1.0 μB, but not stable while the clean core is neutral, so the core itself may hold these carriers", "r²SCAN in the perfect crystal": "not calculated"}}, "charge_levels": {"about": "Transitions between the charges that count, in eV above the perfect crystal's valence edge, so with no shallow, hydrogen-like ones. HSE06 has only the charges that r²SCAN makes stable, or nearly so, in or near its gap, at the core or in the crystal. The core's are given only within the window in which the clean core stays neutral, as judged by the clean array's bands and by opening a bond to trap two carriers. Here it's narrowed by a deeper trap, which separate runs found by relaxing a guest's charged form without the guest.", "r²SCAN": {"crystal's_gap": 1.81, "in_the_perfect_crystal": {"+2/+1": 0.33, "+1/0": 0.8}, "window": [0.78, 0.96], "at_the_core": "none found", "binding_eV_with_the_Fermi_level_at_the_window's_ends": [1.26, 1.64]}, "HSE06": {"crystal's_gap": 2.09, "in_the_perfect_crystal": {"+2/+1": 0.63, "+1/0": 1.05}, "window": [0.77, 1.23], "at_the_core": "none found", "binding_eV_with_the_Fermi_level_at_the_window's_ends": [0.51, 1.71]}}, "by_place": {"about": "r²SCAN's binding at each unlike place that it relaxed, with the charge 0 there and in the perfect crystal. It leaves out 2 where the defect didn't hold that charge or the other dislocation changed, which may be lower. In the crystal the guest has changed places with a neighbour, so a place where it has kept its site is omitted, unless that is the best. Where the guest has left its site, x and y are its own, and the volume is that site's.", "columns": ["x from the core's middle (Å)", "y", "the clean site's volume (% over the crystal's)", "nearest atoms", "binding (eV)"], "rows": [[4.4, 0.5, 5.1, "4 As at 2.34–2.71 Å", 0.57], [-0.5, -0.4, 2.5, "2 As + 2 Al at 2.39–2.45 Å", 0.45]]}, "structures_in_r²SCAN": {"about": "Of the main states. Atoms are given in Å from the guest, with z along the line, and at the core y normal to {111}. The crystal's nearest neighbours are 2.46 Å apart. A Löwdin charge depends on its basis, and suits only a comparison of the two places.", "clean_core": {"period_ang": 8.03, "in_8.03_ang_of_line": {"rings_of_3_4_5_or_7_atoms": {"5": 4, "7": 8}, "atoms_without_their_four_usual_neighbours": {"As bonded to 3 Al and 1 As": 4}}, "shortest_and_longest_bonds_ang": {"Al–As": [2.39, 2.56], "As–As": [2.51, 2.51]}, "least_and_greatest_bond_angle_deg": [94, 133]}, "at_the_core": {"ang_from_the_core's_middle": 3.3, "side": "level with its middle", "clean_site's_Voronoi_volume_percent_over_the_crystal's": 2.6, "clean_site's_neighbours": {"As": 4}, "electron's_potential_energy_at_the_clean_site_over_the_far_atoms'_eV": -0.67, "nearest_atoms": "3 Al + 1 As at 2.35–2.47 Å", "ang_off_its_site": 3.91, "host_atoms_that_moved_over_0.3_bonds": 5, "Lowdin_charge_e": -0.23, "moment_added_to_the_cell_muB": 0.0, "charge_correction_eV": 0.27, "shape": "The guest has left its site and is bonded to Al, as when it changes places with a neighbour. The clean site is the one that it has left.", "atoms": ["P 0.00 0.00 0.00", "Al 1.06 0.85 1.92", "Al 1.09 0.82 -1.92", "Al 0.22 -2.44 0.00", "As -2.41 0.54 -0.11", "As -2.34 -0.25 -2.46", "As -0.13 -0.24 -3.74", "As 0.01 -0.06 3.87", "As -2.05 -3.28 0.11", "As 0.62 3.28 1.97", "As 0.59 3.24 -2.08", "As 3.38 -0.01 1.95", "As 3.39 -0.04 -2.04", "Al -0.57 4.05 -0.06", "As 1.40 -3.33 1.96", "As 1.39 -3.38 -1.96", "As -2.88 3.09 -0.09"]}, "in_the_perfect_crystal": {"nearest_atoms": "3 Al + 1 As at 2.41–2.49 Å", "ang_off_its_site": 2.55, "host_atoms_that_moved_over_0.3_bonds": 1, "Lowdin_charge_e": -0.22, "moment_added_to_the_cell_muB": 1.0, "guest's_Hirshfeld_moment_muB": 0.16, "charge_correction_eV": 0.07, "shape": "The guest has left its site and is bonded to Al, as when it changes places with a neighbour.", "atoms": ["P 0.00 0.00 0.00", "Al -1.15 0.73 -1.99", "Al -1.15 0.73 1.99", "Al 2.30 0.73 0.00", "As 0.00 -2.49 0.00", "As -1.15 3.18 -2.00", "As -1.15 3.18 2.00", "As 2.31 3.18 0.00", "As -3.47 -0.08 -2.00", "As -3.47 -0.08 2.00", "As 3.47 -0.08 -2.00", "As 3.47 -0.08 2.00", "As 0.00 -0.08 -4.01", "As 0.00 -0.08 4.01", "As -2.38 -3.40 0.00", "As 1.20 -3.40 -2.07", "As 1.20 -3.40 2.07"]}}, "notes_on_the_results": {"doubts": ["Atoms over two bonds from the defect moved by up to 1.6 Å, so the core has shifted or been rebuilt, and the value holds for one defect in each 16 Å of line."]}, "run_times": ["r²SCAN relaxation of the host alone in the dipole's cell, with a search for lower electronic states, in our DFT code (576 atoms): 30 s on one H100.", "a search of a defect's sites and shapes, with the learned potential PET-MAD, 2 runs (576 atoms): 139 to 150 s each on 16 vCPUs (Intel Xeon).", "r²SCAN relaxation of the defect in the dipole's cell, with a search for lower electronic states, in our DFT code, 65 runs (576 atoms): 29 to 253 s each on one H100.", "relaxations with a learned potential, and not DFT, 11 runs (576 atoms): 4 to 19 s each on one shared H100.", "r²SCAN relaxation of the host after the guest has left, in the dipole's cell, with a search for lower electronic states, in our DFT code, 4 runs (576 atoms): 54 to 262 s each on one H100.", "HSE06 single point of the defect in the dipole's cell, with a search for lower electronic states, in our DFT code, 4 runs (576 atoms): 49 to 54 s each on one H100.", "HSE06 single point of the host alone in the dipole's cell, with a search for lower electronic states, in our DFT code (576 atoms): 49 s on one H100.", "r²SCAN relaxation of carriers that the clean core traps, in the dipole's cell, with a search for lower electronic states, in our DFT code, 2 runs (576 atoms): 32 to 213 s each on one H100.", "HSE06 single point of carriers that the clean core traps, in the dipole's cell, with a search for lower electronic states, in our DFT code (576 atoms): 50 s on one H100.", "dielectric-dependent r²SCAN hybrid single point of the defect in the dipole's cell, with a search for lower electronic states, in our DFT code (576 atoms): 70 s on one H100.", "dielectric-dependent r²SCAN hybrid single point of the host alone in the dipole's cell, with a search for lower electronic states, in our DFT code (576 atoms): 77 s on one H100.", "r²SCAN relaxation of the host alone in the perfect supercell, with a search for lower electronic states, in our DFT code (576 atoms): 24 s on one H100.", "r²SCAN relaxation of the defect in the perfect supercell, with a search for lower electronic states, in our DFT code, 18 runs (576 atoms): 27 to 111 s each on one H100.", "HSE06 single point of the defect in the perfect supercell, with a search for lower electronic states, in our DFT code, 3 runs (576 atoms): 47 to 52 s each on one H100.", "HSE06 single point of the host alone in the perfect supercell, with a search for lower electronic states, in our DFT code (576 atoms): 50 s on one H100.", "dielectric-dependent r²SCAN hybrid single point of the defect in the perfect supercell, with a search for lower electronic states, in our DFT code (576 atoms): 72 s on one H100.", "dielectric-dependent r²SCAN hybrid single point of the host alone in the perfect supercell, with a search for lower electronic states, in our DFT code (576 atoms): 72 s on one H100."]}